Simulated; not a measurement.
{"formula": "KCuPu2Te4", "space_group": "Cmcm", "property": "electric field gradients and quadrupole couplings", "method": {"name": "r²SCAN+rVV10", "program": "dft", "known_error": "In our tests on 74 crystals, none a known magnet or with a U, 83 quadrupole couplings lay typically 10% from the measured ones, but small ones can be far off, and in four salts with nearly degenerate d orbitals Fe's Mössbauer splittings were mostly 1.6 to 3 times too large."}, "notes": ["The gradients are for atoms at rest. Vzz is the tensor's principal value of largest size. A coupling is the size of eQVzz/h, for the isotope's tabulated quadrupole moment Q (Stone, IAEA, INDC(NDS)-0833, 2021). A site's number counts its element's sites in the structure's order.", "Spin–orbit coupling is left out, which can move the gradients at and beside Pu and Te. In our tests it moved some heavy elements' by next to nothing, and Bi's in Bi₂Se₃ by over half.", "The gradients are those of the magnetic state, whose order, uneven filling of the orbitals or slight distortion can give a site a gradient or an asymmetry that the structure's symmetry forbids. Where it makes a site's atoms differ, the largest is given. An NQR line leaves out the hyperfine field of that order, which would split it.", "The remaining notes are on the crystal's structure and ground state.", "A partly filled 5f shell has several states in r²SCAN, and a calculation can end in one that is up to 0.1 eV per atom above the lowest, with another gap and another ranking of the magnetic orders.", "r²SCAN+rVV10 can choose the wrong magnetic order, or give one to a crystal that really has none."], "caution": "Some of these results are doubtful; see the notes after them.", "structure": {"cell": {"a": 4.406, "b": 15.311, "c": 15.277}, "sites": [["K", "4c", 0, 0.1116, 0.25], ["Cu", "4c", 0, 0.8433, 0.25], ["Pu", "8f", 0, 0.3658, 0.0625], ["Te", "4a", 0, 0, 0], ["Te", "4c", 0, 0.4384, 0.25], ["Te", "8f", 0, 0.2659, 0.6174]], "relaxed_in": "r²SCAN+rVV10", "starting_structure": "a calculated one from the Alexandria database"}, "values": {"sites": {"K": {"Vzz_1e21_V_per_m2": 0.52, "asymmetry": 0.31, "isotope": "39K", "quadrupole_coupling_size_MHz": 0.754, "highest_NQR_line_MHz": 0.383}, "Cu": {"Vzz_1e21_V_per_m2": 1.82, "asymmetry": 0.92, "Vzz_axis": "along c", "isotope": "63Cu", "quadrupole_coupling_size_MHz": 9.68, "highest_NQR_line_MHz": 5.48}, "Pu": {"Vzz_1e21_V_per_m2": null}, "Te1": {"Vzz_1e21_V_per_m2": -6.17, "asymmetry": 0.27}, "Te2": {"Vzz_1e21_V_per_m2": 16.6, "asymmetry": 0.64}, "Te3": {"Vzz_1e21_V_per_m2": 10.4, "asymmetry": 0.13}}}, "ground_state": {"method": "r²SCAN+rVV10", "program": "dft", "energy_above_hull_meV_per_atom": 9, "magnetic_order": "antiferromagnetic", "kind_of_order_is_decided_in_this_method": false}, "notes_on_the_results": {"notes": ["In 10²¹ V/m², Vzz comes out as +9.34 (asymmetry 0.60) at Pu. That isn't given as a value, since the f shell may be partly filled, and this calculation can't be relied on for which of its orbitals are filled.", "By Löwdin's projections, Cu's d orbitals hold 9.81 electrons, and dxy + dx²−y² − (dxz + dyz)/2 − dz² is +0.03, with z along the axis of Vzz. These counts move charge from anions to cations, so they compare only between sites with like neighbours, and to about 0.03 electron. A positive imbalance makes Vzz more positive, but uneven p orbitals, which aren't counted, often outweigh it.", "Where the asymmetry is near 1, Vzz's sign and axis say little.", "The remaining notes are on the crystal's structure and ground state.", "The ground state's moments on plutonium are the spins alone, without the orbital moments that spin–orbit coupling brings. The real moments on plutonium, and their order, may be quite different, or they may vanish.", "The magnetic order is undecided, since the lowest states are too close to rank with confidence.", "In r²SCAN+rVV10, a gap as narrow as this crystal's is often half the real one, or less."]}, "run_times": {"this_property": ["r²SCAN+rVV10 single point with electric field gradients (16 atoms, 80 k-points, spin-polarised): 2.7 min on 16 vCPUs (AMD EPYC).", "r²SCAN+rVV10 single point (16 atoms, 80 k-points, spin-polarised): 5.0 min on 16 vCPUs (Intel Xeon).", "Together these used 2.0 vCPU-hours."]}}